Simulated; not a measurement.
{"formula": "MnZrO3", "space_group": "R3c", "property": "lattice thermal conductivity", "of": {"temperature_K": 300}, "method": {"name": "the phonons' Boltzmann equation with three-phonon, four-phonon and isotope scattering but none by spins, and wave-like tunnelling between branches, on forces from r²SCAN+U", "program": "The DFT code, phono3py 4.13 and FourPhonon 1.3, with our own scripts for the force constants", "known_error": "In our test of r²SCAN near 300 K on 44 crystals that are bonded in three dimensions, it lay typically 13% above single crystals' measured values and 50% above polycrystals', and one in ten was off by a factor of 2. None of those was a metal or a magnet, or held hydrogen."}, "notes": ["The crystal is taken as perfectly ordered, and any mixing of its elements on one kind of site, as in a solid solution, would usually lower the conductivity, and greatly if their masses differ widely.", "The conductivity is a mean over directions, for the perfect lattice as it is at 0 K, whether or not that survives to this temperature.", "The force constants were fitted to the forces in 142 randomly displaced supercells, with Born charges found by perturbation theory with PBEsol+U, on the crystal as relaxed in that, with a U of 3.9 eV on Mn.", "The forces are those of the antiferromagnetic state that was calculated, at 0 K. Heat that the spins carry is left out, and so is their scattering of phonons. That scattering would lower the lattice's part, above all where the spins are disordered. In our test at 300 K, MnF₂, MnO and MnTe, and NiO and Fe₂O₃ with a U, came out at 0.7 to 1.4 times their measured conductivities, but Cr₂O₃ at 3.4 times.", "The strongest bonds set the cubic forces' share, which says little of a loosely held atom.", "The carriers' medians are weighted by the heat that each mode carries, and that of the free path needn't be the product of the other two. These medians follow whichever modes still carry the heat, so more scattering can raise them.", "Branches are counted from the lowest at each wavevector.", "The phonons' mesh has 1,089 wavevectors, and a listed mode's share of the heat is that of all its equivalent wavevectors together. The modes nearest Γ also stand for the longer waves that the mesh misses, so their shares, and those of the lowest frequencies, depend on the mesh.", "Tunnelling between branches is in the conductivity, and is left out of the shares of the heat and of the medians.", "The heat capacity and the diffusivity too are the vibrations' alone.", "Wavevectors q are in the reciprocal axes of the conventional cell.", "The remaining notes are on the crystal's structure and ground state.", "In our tests on oxides of divalent Mn or Ni, the gap in r²SCAN with a U was mostly too narrow, by up to 1.8 eV.", "r²SCAN+U can choose the wrong magnetic order, or give one to a crystal that really has none."], "structure": {"cell": {"a": 5.41, "c": 14.456}, "sites": [["Mn", "6a", 0, 0, 0], ["Zr", "6a", 0, 0, 0.2165], ["O", "18b", 0.044, 0.3547, 0.2825]], "relaxed_in": "r²SCAN+U (U = 1.7 eV on Mn)", "starting_structure": "a calculated one from the Materials Project"}, "values": {"conductivity_W_per_m_K": 7.1, "conductivity_by_axis_W_per_m_K": {"a": 6.9, "b": 6.9, "c": 7.6}, "isotopically_pure_conductivity_W_per_m_K": 7.2, "conductivity_in_100_nm_grains_W_per_m_K": 4.5, "conductivity_by_axis_within_one_100_nm_grain_W_per_m_K": {"a": 4.4, "b": 4.4, "c": 4.8}, "frequency_below_which_heat_is_carried_in_100_nm_grains_cm-1": {"50%": 95, "90%": 241}, "percent_of_heat_by_the_lowest_three_branches_in_100_nm_grains": 64, "lattice_thermal_diffusivity_mm2_per_s": 2.6, "isochoric_heat_capacity_MJ_per_m3_K": 2.72, "heat_carriers": {"median_free_path_nm": 46, "median_speed_km_per_s": 3.4, "median_lifetime_ps": 11, "percent_of_heat_capacity_that_carries_half_the_heat": 0.53}, "frequency_below_which_heat_is_carried_cm-1": {"50%": 68, "90%": 191}, "percent_of_heat_by_frequency_cm-1": {"0 to 50": 37, "50 to 100": 34, "100 to 150": 12, "150 to 200": 9, "200 to 250": 3, "250 to 300": 2, "over 300": 3}, "percent_of_heat_by_branch": {"1": 27, "2": 24, "3": 26, "4": 3, "5": 2, "6": 3, "7 to 30": 15}, "modes_that_carry_the_most_heat": [{"branch": 3, "at": "q = (1/11, 0, 0)", "equivalent_wavevectors": 6, "frequency_cm-1": 48, "speed_km_per_s": 7.3, "lifetime_ps": 34, "percent_of_heat": 8.2}, {"branch": 1, "at": "q = (1/11, 0, 0)", "equivalent_wavevectors": 6, "frequency_cm-1": 24, "speed_km_per_s": 3.7, "lifetime_ps": 98, "percent_of_heat": 5.9}, {"branch": 3, "at": "q = (0, 0, 1/3)", "equivalent_wavevectors": 2, "frequency_cm-1": 51, "speed_km_per_s": 6.4, "lifetime_ps": 51, "percent_of_heat": 4.3}, {"branch": 1, "at": "q = (1/11, 0, 1/3)", "equivalent_wavevectors": 6, "frequency_cm-1": 36, "speed_km_per_s": 3.5, "lifetime_ps": 74, "percent_of_heat": 4.2}, {"branch": 2, "at": "q = (1/11, 0, 0)", "equivalent_wavevectors": 6, "frequency_cm-1": 25, "speed_km_per_s": 3.7, "lifetime_ps": 51, "percent_of_heat": 3.2}, {"branch": 1, "at": "q = (0, 1/11, 1/3)", "equivalent_wavevectors": 6, "frequency_cm-1": 36, "speed_km_per_s": 3.4, "lifetime_ps": 59, "percent_of_heat": 3.2}, {"branch": 3, "at": "q = (1/11, 0, 1/3)", "equivalent_wavevectors": 6, "frequency_cm-1": 70, "speed_km_per_s": 6.7, "lifetime_ps": 12, "percent_of_heat": 2.4}, {"branch": 3, "at": "q = (0, 1/11, 1/3)", "equivalent_wavevectors": 6, "frequency_cm-1": 70, "speed_km_per_s": 6.6, "lifetime_ps": 12, "percent_of_heat": 2.4}], "heat_capacity_weighted_anharmonic_linewidth_percent_of_frequency": 2.6, "cubic_forces_at_classical_thermal_displacements_percent_of_harmonic": 15, "four_phonon_percent_of_heat_carrying_phonons_scattering": 8, "tunnelling_percent_of_conductivity": 6}, "ground_state": {"method": "r²SCAN+U", "program": "dft", "energy_above_hull_meV_per_atom": 28, "magnetic_order": "antiferromagnetic"}, "notes_on_the_results": {"notes": ["The conductivity would be 8% higher without four-phonon scattering, and unchanged in the relaxation-time approximation.", "Our own correction for the longest sound waves, which phono3py's mesh samples poorly, gives 15% of the conductivity.", "The grains' walls are taken to scatter every phonon. The conductivity in grains includes 0.44 W/(m K) of tunnelling, which was calculated again with the walls' scattering added to the modes' widths. The values by axis within one grain include tunnelling.", "Tunnelling isn't calculated again for the mean values without four-phonon scattering and with one isotope of each element, but is held at 0.44 W/(m K).", "By the fitted force constants, the lowest optical mode at Γ is 137 cm⁻¹, moving the atoms mostly along c, with 80% of its kinetic energy on Mn and 20% on Zr; and the lowest mode of the waves that double the cell, at q = (0, 1/2, 1), is 94 cm⁻¹, with 42% of its kinetic energy on Mn, 41% on Zr and 17% on O. A mode can be low because its atoms are heavy, so these shares needn't show which atom is held most loosely.", "A separate calculation of its harmonic spectrum, by frozen waves, found no imaginary mode at its own wavevectors."]}, "run_times": {"this_property": ["Drawing of randomly displaced supercells: 2 s on 4 vCPUs (AMD EPYC).", "r²SCAN+U single point, 89 runs (spin-polarised): from 9 s (50 atoms, 6 k-points) to 27 s (30 atoms, 18 k-points) on 16 vCPUs, summing to 23 min.", "r²SCAN+U single point, 57 runs (spin-polarised): from 9 s (30 atoms, 9 k-points) to 87 s (50 atoms, 6 k-points) on 4 vCPUs, summing to 28 min.", "PBEsol+U single point, 2 runs (10 atoms, spin-polarised): 15 s (108 k-points) and 20 s (7×7×7 k-mesh) on 4 vCPUs.", "PBEsol+U relaxation (10 atoms, 108 k-points, spin-polarised, 6 steps): 10 s on 4 vCPUs (AMD EPYC 9R45).", "PBEsol+U single point with band energies, 3 runs (10 atoms, 7×7×7 k-mesh, spin-polarised): from 10 s (bands at 13 k-points) to 37 s (bands at 88 k-points) on 4 vCPUs, summing to 61 s.", "PBEsol+U DFPT permittivity and Born charges with their ground state (10 atoms, 108 k-points, 144-point k-mesh for the field's response in a reduced basis, 384-point k-mesh for the sum of the electric susceptibility, spin-polarised): 9.3 min on 4 vCPUs (Intel Xeon Platinum 8259CL).", "phono3py and FourPhonon, phonon Boltzmann transport with three-phonon scattering and randomly sampled four-phonon processes, after a fit of force constants to given forces (10 atoms, 1,089 three-phonon q-points): 4.2 min on 16 vCPUs (AMD EPYC).", "Together these used 9.8 vCPU-hours."]}}